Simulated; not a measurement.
{"material": "In₀.₃₁₂₅Al₀.₆₈₇₅N/In₀.₁₂₅Al₀.₈₇₅N on GaN(0001)", "family": "junctions of wurtzite nitrides and oxides", "design": {"substrate": "GaN", "face": "0001", "first": "In0.3125Al0.6875N", "second": "In0.125Al0.875N"}, "junction": "In₀.₃₁₂₅Al₀.₆₈₇₅N/In₀.₁₂₅Al₀.₈₇₅N on GaN(0001)", "substrate": "GaN", "face": "0001", "method": "VASP 6.6.1, with our DFT code for larger cells. Each layer is strained to the substrate's lattice and relaxed in r²SCAN+rVV10. Its band edges are HSE06's, plus the shift that spin–orbit coupling gives the valence edge in r²SCAN. A superlattice of the two, relaxed in r²SCAN, lines them up. An alloy's conduction edge is the centre of its lowest unfolded valley. For the first layer, our DFT code then relaxed the small cell and several random ones of 256 atoms in r²SCAN+rVV10, under the same strain, and calculated their levels in HSE06. The random cells' mean edges take the place of the small cell's. They are lined up with that cell by the mean potential at their atoms. The two programs' energies are matched at the small cell's highest filled and lowest empty levels, and our DFT code's unfolded weights are scaled to match VASP's in the small cell. The superlattice, the spin–orbit shift and the structures that are shown are the small cell's.", "check_against_measurements": {"summary": "Against ten measured wurtzite junctions, all with GaN or ZnO as one side, changes in the barrier for holes were worse than predicting none. That comes from ScAlN on GaN, which missed a second-hand value (Jin et al., 2020, as quoted by Lonergan et al., 2026) by 0.79 eV. Our DFT code gives the same barrier within 0.01, and the cause is unchecked. Scandium was left out of these rules after that was seen. The other nine missed by 0.07 on average, where their measured barriers average only 0.11 and none is over 0.25, so they miss the bar too. Of four barriers for electrons, two came out at about half the measured value, and one at over twice it. Larger barriers are unchecked, and the gaps weren't scored.", "properties": {"barrier for electrons": {"bar": "missed, with only four measured junctions against the six needed, which were 0.18 eV off on barriers that average 0.33", "least_change_taken_as_resolved": "0.35 eV"}, "barrier for holes": {"bar": "missed, with an error in a change of 0.25 eV, or 0.09 without one junction with scandium, where predicting no change has 0.17 and the bar is half of that", "least_change_taken_as_resolved": "0.35 eV"}}, "failed": {"barrier for holes, counting one junction with scandium, which was then left out of the family": "an error in a change of 0.25 eV, against a bar of 0.09 and 0.17 for predicting no change"}}, "limits": "The atoms are at rest and the interfaces abrupt. Each layer is taken as coherent and uniform, whether or not it could be grown so. This method's gaps are mostly too small, by up to about 0.3 eV in cubic III–V compounds, 0.5 in cubic II–VI ones and 0.9 in ZnO, so it can close a narrow gap that is really open. On this polar face the layers' polarisation gives them fields. The barriers are the steps at the interfaces, without those. In the first layer, the small cell lines indium up in a chain, which tends to lift and split its top valence levels. That is why the edges are from larger cells. The splitting and the structures that are shown, the superlattice's too, have the chain, and aren't the random alloy's. The random cells' standard errors are only from the scatter between them, and their edges aren't known to have converged with their size. In the first layer, the highest level of some random cells is a tail state with little of Γ's weight, and their band itself lies lower. The alloy of the second layer has only its small cell. An alloy's small cell can split its top valence bands without any strain, which lifts its valence edge. The small cell also mixes the valleys, so the conduction edge can lie 0.3 eV or more above the cell's lowest level, and is then uncertain by about 0.1. The line-up is the mean over two cuts of the alloy's cell, of which the first is shown. The check against measurements was made without the larger cells, so it doesn't test that step.", "definition": "A barrier is the step in energy that a carrier meets in passing from the first layer into the second, as the mean of the superlattice's two interfaces. For electrons it is the second layer's conduction edge less the first's, and for holes the first layer's valence edge less the second's.", "barriers_eV": {"HSE06": {"electrons": 0.876, "holes": 0.261}, "HSE06 with spin–orbit coupling": {"electrons": 0.876, "holes": 0.258}}, "alignment_as_calculated": "of type I, with both carriers in the first layer, though its smaller barrier is near enough to zero for the method's error to change the type", "fields_along_0001_in_the_superlattices_layers_MV_per_cm": [-3.6, 5.4], "first_layer": {"material": "In0.3125Al0.6875N", "cell": "one special quasirandom structure of 32 atoms, and 12 random cells of 256 for its edges", "unstrained_a_by_Vegards_law_A": 3.24, "mean_strain_in_plane_percent": -1.79, "strain_along_growth_axis_percent": 1.56, "mean_tensile_stress_in_plane_GPa": -6.6, "mean_bond_lengths_A": {"Al–N": 1.904, "In–N": 2.098}, "band_gap_eV": {"HSE06": 3.202, "HSE06 with spin–orbit coupling": 3.204}, "standard_errors_of_the_random_cells_mean_eV": {"valence_edge": 0.03, "conduction_edge": 0.014, "gap": 0.041}, "small_cells_HSE06_valleys_above_its_own_conduction_edge_eV": {"Γ": [0.0], "U": [1.99, 1.97, 1.98], "K": [2.48], "M": [2.93, 2.83, 2.87]}, "small_cells_r2SCAN_splitting_of_top_two_valence_bands_by_strain_and_its_low_symmetry_eV": 0.048, "small_cells_own_highest_level_above_the_valence_edge_eV": 0.285, "structure_before_relaxing": {"cell_A": [[6.364, 0.0, 0.0], [-3.182, 5.511, 0.0], [0.0, 0.0, 10.517]], "symbols": ["In", "N", "Al", "N", "In", "N", "Al", "N", "In", "N", "Al", "N", "Al", "N", "Al", "N", "Al", "N", "In", "N", "Al", "N", "Al", "N", "In", "N", "Al", "N", "Al", "N", "Al", "N"], "positions_A": [[0.0, 1.837, 1.315], [0.0, 1.837, 3.287], [1.591, 0.919, 3.944], [1.591, 0.919, 0.657], [0.0, 1.837, 6.573], [0.0, 1.837, 8.545], [1.591, 0.919, 9.203], [1.591, 0.919, 5.916], [-1.591, 4.593, 1.315], [-1.591, 4.593, 3.287], [0.0, 3.674, 3.944], [0.0, 3.674, 0.657], [-1.591, 4.593, 6.573], [-1.591, 4.593, 8.545], [0.0, 3.674, 9.203], [0.0, 3.674, 5.916], [3.182, 1.837, 1.315], [3.182, 1.837, 3.287], [4.773, 0.919, 3.944], [4.773, 0.919, 0.657], [3.182, 1.837, 6.573], [3.182, 1.837, 8.545], [4.773, 0.919, 9.203], [4.773, 0.919, 5.916], [1.591, 4.593, 1.315], [1.591, 4.593, 3.287], [3.182, 3.674, 3.944], [3.182, 3.674, 0.657], [1.591, 4.593, 6.573], [1.591, 4.593, 8.545], [3.182, 3.674, 9.203], [3.182, 3.674, 5.916]]}, "structure_after_relaxing": {"cell_A": [[6.364, 0.0, 0.0], [-3.182, 5.511, 0.0], [0.0, 0.0, 10.566]], "symbols": ["In", "N", "Al", "N", "In", "N", "Al", "N", "In", "N", "Al", "N", "Al", "N", "Al", "N", "Al", "N", "In", "N", "Al", "N", "Al", "N", "In", "N", "Al", "N", "Al", "N", "Al", "N"], "positions_A": [[0.009, 1.85, 1.301], [0.125, 1.922, 3.47], [1.629, 0.939, 4.003], [1.72, 0.966, 0.509], [0.05, 1.833, 6.659], [-0.001, 1.821, 8.774], [1.614, 0.907, 9.206], [1.754, 0.856, 5.891], [-1.614, 4.586, 1.371], [-1.599, 4.587, 3.526], [0.012, 3.693, 4.078], [-0.025, 3.708, 0.419], [-1.575, 4.604, 6.581], [-1.602, 4.602, 8.51], [-0.013, 3.692, 9.158], [0.016, 3.816, 5.956], [3.161, 1.853, 1.224], [3.048, 1.931, 3.179], [4.719, 0.939, 4.03], [4.633, 0.986, 0.528], [3.177, 1.831, 6.654], [3.162, 1.834, 8.541], [4.733, 0.914, 9.197], [4.655, 0.846, 6.135], [1.605, 4.571, 1.31], [1.595, 4.445, 3.44], [3.168, 3.646, 4.045], [3.195, 3.531, 0.451], [1.594, 4.579, 6.652], [1.594, 4.582, 8.562], [3.185, 3.658, 9.139], [3.186, 3.655, 5.988]]}}, "second_layer": {"material": "In0.125Al0.875N", "cell": "one special quasirandom structure of 32 atoms", "unstrained_a_by_Vegards_law_A": 3.157, "mean_strain_in_plane_percent": 0.79, "strain_along_growth_axis_percent": -0.35, "mean_tensile_stress_in_plane_GPa": 3.5, "mean_bond_lengths_A": {"Al–N": 1.909, "In–N": 2.1}, "band_gap_eV": {"HSE06": 4.338, "HSE06 with spin–orbit coupling": 4.338}, "HSE06_valleys_above_conduction_edge_eV": {"Γ": [0.0], "U": [1.48, 1.49, 1.48], "K": [1.84], "M": [2.26, 2.24, 2.26]}, "r2SCAN_splitting_of_top_two_valence_bands_by_strain_and_the_cells_low_symmetry_eV": 0.122, "structure_before_relaxing": {"cell_A": [[6.364, 0.0, 0.0], [-3.182, 5.511, 0.0], [0.0, 0.0, 10.078]], "symbols": ["In", "N", "Al", "N", "Al", "N", "Al", "N", "Al", "N", "In", "N", "Al", "N", "Al", "N", "Al", "N", "Al", "N", "Al", "N", "Al", "N", "Al", "N", "Al", "N", "Al", "N", "Al", "N"], "positions_A": [[0.0, 1.837, 1.26], [0.0, 1.837, 3.149], [1.591, 0.919, 3.779], [1.591, 0.919, 0.63], [0.0, 1.837, 6.299], [0.0, 1.837, 8.189], [1.591, 0.919, 8.818], [1.591, 0.919, 5.669], [-1.591, 4.593, 1.26], [-1.591, 4.593, 3.149], [0.0, 3.674, 3.779], [0.0, 3.674, 0.63], [-1.591, 4.593, 6.299], [-1.591, 4.593, 8.189], [0.0, 3.674, 8.818], [0.0, 3.674, 5.669], [3.182, 1.837, 1.26], [3.182, 1.837, 3.149], [4.773, 0.919, 3.779], [4.773, 0.919, 0.63], [3.182, 1.837, 6.299], [3.182, 1.837, 8.189], [4.773, 0.919, 8.818], [4.773, 0.919, 5.669], [1.591, 4.593, 1.26], [1.591, 4.593, 3.149], [3.182, 3.674, 3.779], [3.182, 3.674, 0.63], [1.591, 4.593, 6.299], [1.591, 4.593, 8.189], [3.182, 3.674, 8.818], [3.182, 3.674, 5.669]]}, "structure_after_relaxing": {"cell_A": [[6.364, 0.0, 0.0], [-3.182, 5.511, 0.0], [0.0, 0.0, 10.091]], "symbols": ["In", "N", "Al", "N", "Al", "N", "Al", "N", "Al", "N", "In", "N", "Al", "N", "Al", "N", "Al", "N", "Al", "N", "Al", "N", "Al", "N", "Al", "N", "Al", "N", "Al", "N", "Al", "N"], "positions_A": [[-0.0, 1.823, 1.212], [-0.0, 1.698, 3.331], [1.598, 0.904, 3.81], [1.73, 0.857, 0.556], [-0.0, 1.807, 6.335], [-0.0, 1.82, 8.252], [1.617, 0.911, 8.773], [1.601, 0.899, 5.729], [-1.598, 4.612, 1.183], [-1.717, 4.679, 3.086], [0.0, 3.72, 3.814], [0.0, 3.822, 0.577], [-1.614, 4.589, 6.344], [-1.616, 4.591, 8.229], [0.0, 3.694, 8.759], [-0.0, 3.671, 5.941], [3.182, 1.826, 1.23], [3.182, 1.835, 3.18], [4.766, 0.904, 3.81], [4.634, 0.857, 0.556], [3.182, 1.84, 6.282], [3.182, 1.85, 8.177], [4.747, 0.911, 8.773], [4.763, 0.899, 5.729], [1.598, 4.612, 1.183], [1.717, 4.679, 3.086], [3.182, 3.693, 3.738], [3.182, 3.661, 0.63], [1.614, 4.589, 6.344], [1.616, 4.591, 8.229], [3.182, 3.663, 8.812], [3.182, 3.676, 5.674]]}}, "superlattice_before_relaxing": {"cell_A": [[6.364, 0.0, 0.0], [-3.182, 5.511, 0.0], [0.0, 0.0, 30.985]], "symbols": ["In", "N", "Al", "N", "In", "N", "Al", "N", "In", "N", "Al", "N", "Al", "N", "Al", "N", "Al", "N", "In", "N", "Al", "N", "Al", "N", "In", "N", "Al", "N", "Al", "N", "Al", "N", "In", "N", "Al", "N", "In", "N", "Al", "N", "Al", "N", "In", "N", "In", "N", "Al", "N", "In", "N", "Al", "N", "Al", "N", "Al", "N", "Al", "N", "In", "N", "Al", "N", "Al", "N", "Al", "N", "Al", "N", "Al", "N", "Al", "N", "Al", "N", "Al", "N", "Al", "N", "Al", "N", "In", "N", "Al", "N", "Al", "N", "In", "N", "Al", "N", "Al", "N", "Al", "N", "Al", "N"], "positions_A": [[0.009, 1.85, 1.301], [0.125, 1.922, 3.47], [1.629, 0.939, 4.003], [1.72, 0.966, 0.509], [0.05, 1.833, 6.659], [-0.001, 1.821, 8.774], [1.614, 0.907, 9.206], [1.754, 0.856, 5.891], [-1.614, 4.586, 1.371], [-1.599, 4.587, 3.526], [0.012, 3.693, 4.078], [-0.025, 3.708, 0.419], [-1.575, 4.604, 6.581], [-1.602, 4.602, 8.51], [-0.013, 3.692, 9.158], [0.016, 3.816, 5.956], [3.161, 1.853, 1.224], [3.048, 1.931, 3.179], [4.719, 0.939, 4.03], [4.633, 0.986, 0.528], [3.177, 1.831, 6.654], [3.162, 1.834, 8.541], [4.733, 0.914, 9.197], [4.655, 0.846, 6.135], [1.605, 4.571, 1.31], [1.595, 4.445, 3.44], [3.168, 3.646, 4.045], [3.195, 3.531, 0.451], [1.594, 4.579, 6.652], [1.594, 4.582, 8.562], [3.185, 3.658, 9.139], [3.186, 3.655, 5.988], [0.009, 1.85, 11.867], [0.125, 1.922, 14.036], [1.629, 0.939, 14.569], [1.72, 0.966, 11.075], [-1.614, 4.586, 11.937], [-1.599, 4.587, 14.092], [0.012, 3.693, 14.644], [-0.025, 3.708, 10.985], [3.161, 1.853, 11.79], [3.048, 1.931, 13.745], [4.719, 0.939, 14.596], [4.633, 0.986, 11.094], [1.605, 4.571, 11.876], [1.595, 4.445, 14.006], [3.168, 3.646, 14.611], [3.195, 3.531, 11.017], [-0.0, 1.823, 17.061], [-0.0, 1.698, 19.18], [1.598, 0.904, 19.659], [1.73, 0.857, 16.405], [-0.0, 1.807, 22.184], [-0.0, 1.82, 24.101], [1.617, 0.911, 24.622], [1.601, 0.899, 21.578], [-1.598, 4.612, 17.032], [-1.717, 4.679, 18.934], [-0.0, 3.72, 19.662], [-0.0, 3.822, 16.426], [-1.614, 4.589, 22.193], [-1.616, 4.591, 24.078], [-0.0, 3.694, 24.608], [-0.0, 3.671, 21.79], [3.182, 1.826, 17.078], [3.182, 1.835, 19.029], [4.766, 0.904, 19.659], [4.634, 0.857, 16.405], [3.182, 1.84, 22.13], [3.182, 1.85, 24.026], [4.747, 0.911, 24.622], [4.763, 0.899, 21.578], [1.598, 4.612, 17.032], [1.717, 4.679, 18.934], [3.182, 3.693, 19.587], [3.182, 3.661, 16.479], [1.614, 4.589, 22.193], [1.616, 4.591, 24.078], [3.182, 3.663, 24.66], [3.182, 3.676, 21.523], [-0.0, 1.823, 27.152], [-0.0, 1.698, 29.271], [1.598, 0.904, 29.75], [1.73, 0.857, 26.496], [-1.598, 4.612, 27.123], [-1.717, 4.679, 29.025], [-0.0, 3.72, 29.753], [-0.0, 3.822, 26.517], [3.182, 1.826, 27.169], [3.182, 1.835, 29.12], [4.766, 0.904, 29.75], [4.634, 0.857, 26.496], [1.598, 4.612, 27.123], [1.717, 4.679, 29.025], [3.182, 3.693, 29.678], [3.182, 3.661, 26.57]]}, "superlattice_after_relaxing": {"cell_A": [[6.364, 0.0, 0.0], [-3.182, 5.511, 0.0], [0.0, 0.0, 30.985]], "symbols": ["In", "N", "Al", "N", "In", "N", "Al", "N", "In", "N", "Al", "N", "Al", "N", "Al", "N", "Al", "N", "In", "N", "Al", "N", "Al", "N", "In", "N", "Al", "N", "Al", "N", "Al", "N", "In", "N", "Al", "N", "In", "N", "Al", "N", "Al", "N", "In", "N", "In", "N", "Al", "N", "In", "N", "Al", "N", "Al", "N", "Al", "N", "Al", "N", "In", "N", "Al", "N", "Al", "N", "Al", "N", "Al", "N", "Al", "N", "Al", "N", "Al", "N", "Al", "N", "Al", "N", "Al", "N", "In", "N", "Al", "N", "Al", "N", "In", "N", "Al", "N", "Al", "N", "Al", "N", "Al", "N"], "positions_A": [[0.018, 1.779, 1.405], [0.126, 1.905, 3.565], [1.634, 0.934, 4.064], [1.731, 0.948, 0.551], [0.056, 1.834, 6.667], [0.0, 1.824, 8.78], [1.615, 0.911, 9.196], [1.767, 0.856, 5.942], [-1.655, 4.591, 1.462], [-1.606, 4.586, 3.61], [0.013, 3.689, 4.119], [-0.018, 3.677, 0.729], [-1.57, 4.604, 6.604], [-1.601, 4.607, 8.522], [-0.013, 3.695, 9.145], [0.019, 3.818, 5.995], [3.162, 1.843, 1.265], [3.042, 1.933, 3.229], [4.705, 0.942, 4.083], [4.633, 0.967, 0.591], [3.183, 1.833, 6.687], [3.162, 1.839, 8.56], [4.735, 0.918, 9.185], [4.657, 0.847, 6.184], [1.648, 4.573, 1.417], [1.608, 4.447, 3.536], [3.171, 3.642, 4.111], [3.192, 3.517, 0.484], [1.597, 4.579, 6.673], [1.596, 4.586, 8.575], [3.187, 3.664, 9.129], [3.192, 3.65, 6.039], [0.009, 1.857, 11.822], [0.122, 1.94, 13.991], [1.629, 0.959, 14.497], [1.721, 0.973, 11.057], [-1.616, 4.595, 11.899], [-1.603, 4.604, 14.047], [0.008, 3.712, 14.583], [-0.028, 3.716, 10.967], [3.159, 1.863, 11.75], [3.039, 1.951, 13.686], [4.708, 0.961, 14.51], [4.631, 0.994, 11.077], [1.604, 4.579, 11.833], [1.591, 4.461, 13.961], [3.163, 3.657, 14.538], [3.195, 3.54, 10.999], [0.048, 1.839, 17.104], [0.003, 1.706, 19.202], [1.591, 0.907, 19.683], [1.764, 0.881, 16.375], [-0.003, 1.804, 22.173], [-0.002, 1.815, 24.067], [1.614, 0.906, 24.587], [1.601, 0.892, 21.575], [-1.595, 4.63, 17.027], [-1.73, 4.692, 18.921], [-0.018, 3.729, 19.673], [0.013, 3.837, 16.462], [-1.612, 4.586, 22.193], [-1.617, 4.584, 24.054], [-0.0, 3.687, 24.585], [-0.002, 3.669, 21.778], [3.176, 1.85, 17.147], [3.166, 1.847, 19.062], [4.764, 0.904, 19.66], [4.642, 0.872, 16.61], [3.184, 1.837, 22.121], [3.181, 1.845, 23.996], [4.746, 0.904, 24.587], [4.761, 0.896, 21.562], [1.612, 4.604, 17.093], [1.718, 4.664, 18.969], [3.183, 3.699, 19.617], [3.185, 3.659, 16.461], [1.613, 4.587, 22.18], [1.613, 4.584, 24.044], [3.178, 3.659, 24.629], [3.188, 3.676, 21.521], [-0.005, 1.805, 27.108], [-0.007, 1.679, 29.213], [1.611, 0.902, 29.66], [1.725, 0.849, 26.439], [-1.603, 4.605, 27.067], [-1.73, 4.677, 28.947], [-0.012, 3.712, 29.653], [-0.002, 3.809, 26.474], [3.18, 1.816, 27.101], [3.179, 1.826, 29.007], [4.741, 0.909, 29.68], [4.632, 0.846, 26.439], [1.595, 4.606, 27.077], [1.716, 4.678, 28.964], [3.18, 3.668, 29.583], [3.177, 3.655, 26.515]]}, "run_times": ["r²SCAN+rVV10 relaxation of the 32-atom cell in our DFT code (32 atoms): 37 s on 16 vCPUs (Intel Xeon).", "HSE06 levels of the 32-atom cell in our DFT code (32 atoms): 17 s on 16 vCPUs (AMD EPYC).", "r²SCAN+rVV10 relaxation of a random cell of 256 atoms in our DFT code, 12 runs (256 atoms): 102 to 631 s each on 32 vCPUs (AMD EPYC, Intel Xeon).", "HSE06 levels of a random cell of 256 atoms in our DFT code, 6 runs (256 atoms): 110 to 306 s each on 32 vCPUs (AMD EPYC, Intel Xeon).", "HSE06 levels of a random cell of 256 atoms in our DFT code, 6 runs (256 atoms): 15 to 17 s each on one H100."]}